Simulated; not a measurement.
{"formula": "MnCrGeF6", "space_group": "Cc", "property": "Bader charges", "method": {"name": "r²SCAN+U (U = 1.7 eV on Mn and 1 eV on Cr), with Bader's analysis of the density", "program": "our DFT code", "known_error": "In our tests on over 100 crystals, our DFT code's and VASP's mean charges of an element differed by 0.01 e in the median, and by about 0.3 e at most, in perchlorates, where our DFT code's match a calculation with all the electrons."}, "notes": ["A Bader charge is not an oxidation state: in a salt it's usually smaller, and in an alloy it also counts how the atoms share the space.", "Our own script averages the atoms' charges, and gives any maximum of the density on a bond between two like atoms of a non-metal or metalloid to those atoms.", "The remaining notes are on the crystal's structure and ground state.", "In our tests on five chlorides and bromides, the gap in r²SCAN with a U was up to 1.5 eV too narrow. We have tested no fluoride, whose gap may be several eV too narrow.", "r²SCAN+U can choose the wrong magnetic order, or give one to a crystal that really has none.", "With a U, an order of the d orbitals can distort a crystal far more than it really does."], "caution": "The crystal's structure or ground state is in some doubt; see the notes after the results.", "values": {"mean_charges_e": {"Mn": 1.65, "Cr": 1.57, "Ge": 1.55, "F": -0.79}, "mean_basin_volumes_Å3": {"Mn": 12.0, "Cr": 13.6, "Ge": 18.3, "F": 15.8}}, "structure": {"cell": {"a": 5.389, "b": 11.081, "c": 9.439, "beta": 95.57}, "sites": [["Mn", "4a", 0, 0.1417, 0], ["Cr", "4a", 0.011, 0.1563, 0.4792], ["Ge", "4a", 0.0416, 0.4998, 0.7294], ["F", "4a", 0.161, 0.0078, 0.4167], ["F", "4a", 0.1866, 0.3839, 0.8641], ["F", "4a", 0.2011, 0.3738, 0.3376], ["F", "4a", 0.327, 0.212, 0.5747], ["F", "4a", 0.3377, 0.4864, 0.6323], ["F", "4a", 0.3456, 0.2069, 0.0568]], "relaxed_in": "r²SCAN+U (U = 1.7 eV on Mn and 1 eV on Cr)", "starting_structure": "a calculated one from the Alexandria database"}, "ground_state": {"method": "r²SCAN+U", "program": "our DFT code", "energy_above_hull_meV_per_atom": 163, "magnetic_order": "antiferromagnetic", "kind_of_order_is_decided_in_this_method": false}, "notes_on_the_results": {"notes": ["The remaining notes are on the crystal's structure and ground state.", "The crystal's relaxation moved far from the starting structure.", "The crystal's relaxation began in space group P-31c with 18 atoms in the primitive cell, and didn't keep that symmetry.", "The magnetic order is undecided, since the lowest states are too close to rank with confidence.", "The gap depends on the order: in r²SCAN+U and on the same k-points, another state, with a net moment of 1.0 μB per formula unit, has a gap that is 0.08 eV narrower."]}, "run_times": {"this_property": ["Our DFT code, r²SCAN+U single point with Bader charges (18 atoms, 160 k-points, spin-polarised): 97 s on 16 vCPUs (AMD EPYC)."]}}